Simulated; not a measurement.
{"what": "The passage of one Ni atom through monolayer 1H-WS₂ with one W vacancy.", "series": ["Metals through monolayer 1H-WS₂ with one W vacancy (the metal changes)", "Ni through openings in monolayer 1H-WS₂ (the opening changes)", "Ni through sheets with one metal vacancy (the sheet changes)"], "method": "Plane-wave PAW DFT in our DFT code, with a smooth cutoff about 480 eV, Gaussian smearing of 0.01 eV, a dipole correction and a search for lower electronic states at each minimum and top. Structures, and every value that names no other method, are from r²SCAN+rVV10 on Γ alone, at its own lattice constant. The values of HSE06+rVV10, rev-vdW-DF2, RPBE are single points at those structures, and not their own minima or saddles. HSE06's rVV10 has our DFT code's own fitted damping. RPBE has no dispersion. Each value under energies includes the change that r²SCAN+rVV10 gave on a Γ-centred 3×3 k-mesh. The periodic cell is neutral, with one guest, and the sheet free-standing, with no substrate, metal film or field. Energies are static, with no zero-point or thermal terms, and with collinear spin and no spin–orbit coupling.", "search": "The learned potential PET-MAD-S 1.6 proposed the structures: it dropped the atom on up to ten spots of each face (or of one, where they're alike) and put it at 16 random places in the sheet, all within 2.4 Å of the defect's middle, and relaxed 1 way through, of which 1 had its minima relaxed in DFT. The minima and tops given here were then relaxed in r²SCAN+rVV10, with every atom free and the cell fixed, the tops by a climbing elastic band. The atom was also dropped into the widest channel, and straight over the potential's best landing, in r²SCAN+rVV10 itself. The path is the lowest over all those hops, which may be joined through copies by symmetry. Hops that looked far lower than the highest weren't climbed. No path was tried on which the atom stays behind in place of one of the sheet's, so a lower route may exist.", "lab_check": "The barriers are unchecked, as we found no measured one for a metal's passage through a known opening. Against related measurements, mostly on supported sheets or bulk crystals, r²SCAN+rVV10 missed two of our marks. Taking a top under the free atom's energy plus 0.3 eV as passable, it gave 4 of 5 reported outcomes (3 of them inferred with DFT's help), but not the only one that was blocked, Au at bilayer silica. For K on graphene it gave a binding 46% (0.46 eV) stronger, and a height just over 7% lower, than those on graphite, against marks of 25% and 7%. It met our marks on 6 bond lengths in graphene's holes (1.2% off on average; 4 are EXAFS fits of N-doped carbon powders) and on adatoms' sites and magnetism (5 of 6 right, but not Co's site).", "known_errors": "The search can miss a lower path or minimum. A second one, with other random starts and twice the effort, moved 5 of 58 random cases' barriers by over 0.1 eV: one down by 0.4 eV (53%), and four up by 8 to 14%. Another learned potential led DFT to a barrier over 0.1 eV lower in 2 of 27 (by 4 to 5%), and to such a deeper minimum in 1 of 28 (by 7% of its binding). Cells about twice as large moved 10 barriers by 0.05 eV on average (1.5% of their mean, but 45% of the smallest), and their binding energies by up to 7%, though the cases that depend most on the k-mesh weren't among them. In 4 cases VASP, on the same structures, differed by up to 0.02 eV in the barrier (at most 8%) and up to 0.13 eV in the binding energy (29% of that one).", "definitions": "A minimum counts if the guest has pulled none of the sheet's atoms from its place and lies within 3.2 Å of the defect's axis, or else only where no other was found. A landing is the lowest such one that an atom dropped from that side relaxed into, which can lie within the sheet, or at which the proposed paths stopped at over 2.1 Å from the middle on that side, if the way from there has the same top. A barrier is the path's top over that landing, so it leaves out the energy to get away again afterwards. The binding energy is the free atom's and the empty sheet's, less that of the deepest minimum that counts, which needn't lie on the path. A height is over the sheet's middle plane, as that lies about the atom. The solid metal is fcc Ni.", "empty_sheet": {"cell": "W26S54", "unstrained_lattice_constant_A": 3.17, "faces_are_alike": true, "widest_straight_channel_radius_to_the_nuclei_A": 1.91, "cell_moment_muB": {"r²SCAN+rVV10": 0.0, "HSE06+rVV10": 0.0, "rev-vdW-DF2": 0.0, "RPBE": 0.0}, "highest_filled_and_lowest_empty_level_from_the_upper_vacuum_eV": {"r²SCAN+rVV10": [-5.85, -5.22], "HSE06+rVV10": [-6.18, -5.13]}, "about": "This is the lowest form that was found from starts near the plain cut. One whose atoms have hopped to other sites could be lower.", "largest_move_as_the_opening_relaxed_A": 0.09}, "free_atom_moment_muB": {"r²SCAN+rVV10": 2.0, "HSE06+rVV10": 2.0, "rev-vdW-DF2": 2.0, "RPBE": 2.0}, "outcome": "In r²SCAN+rVV10 the opening holds the atom 4.2 eV more tightly than the perfect sheet does, so getting away costs more than passing.", "energies": {"barrier_from_above_eV": {"r²SCAN+rVV10": 0.09, "HSE06+rVV10": 0.06, "rev-vdW-DF2": 0.09, "RPBE": 0.09}, "binding_energy_eV": {"r²SCAN+rVV10": 7.25, "HSE06+rVV10": 6.65, "rev-vdW-DF2": 7.04, "RPBE": 6.11}, "top_over_the_free_atom_eV": {"r²SCAN+rVV10": -7.15, "HSE06+rVV10": -6.59, "rev-vdW-DF2": -6.95, "RPBE": -6.02}, "deepest_minimum_over_the_solid_metal_eV": {"r²SCAN+rVV10": -2.4}, "top_over_the_solid_metal_eV": {"r²SCAN+rVV10": -2.31}, "deepest_minimum_over_an_adatom_on_the_perfect_sheet_eV": {"r²SCAN+rVV10": -4.25, "HSE06+rVV10": -4.57, "rev-vdW-DF2": -3.88, "RPBE": -3.74}, "top_over_an_adatom_on_the_perfect_sheet_eV": {"r²SCAN+rVV10": -4.16, "HSE06+rVV10": -4.51, "rev-vdW-DF2": -3.79, "RPBE": -3.65}}, "agreement": {"barrier_from_above": "The 4 functionals span 0.03 eV, and agree on the sign.", "binding_energy": "The 4 functionals span 1.14 eV (16% of r²SCAN+rVV10's value), and agree on the sign.", "top_over_the_free_atom": "The 4 functionals span 1.13 eV (16% of r²SCAN+rVV10's value), and agree on the sign."}, "landing_from_above": {"height_A": 0.21, "nearest_neighbours_A": {"S": [2.21, 2.21, 2.22, 2.22, 2.44], "W": [2.77, 2.77]}, "guest_hirshfeld_moment_muB": 0.0, "guest_bader_charge_e": 0.58, "largest_move_of_a_sheet_atom_A": 0.38, "cell_moment_muB": {"r²SCAN+rVV10": 0.0, "HSE06+rVV10": 0.0, "rev-vdW-DF2": 0.0, "RPBE": 0.0}, "highest_filled_and_lowest_empty_level_from_the_upper_vacuum_eV": {"r²SCAN+rVV10": [-5.46, -4.9], "HSE06+rVV10": [-5.75, -4.73]}}, "top_of_the_path": {"height_A": -0.0, "nearest_neighbours_A": {"S": [2.21, 2.21, 2.21, 2.21], "W": [2.74, 2.74]}, "guest_hirshfeld_moment_muB": 0.0, "guest_bader_charge_e": 0.58, "largest_move_of_a_sheet_atom_A": 0.1, "cell_moment_muB": {"r²SCAN+rVV10": 0.0, "HSE06+rVV10": 0.0, "rev-vdW-DF2": 0.0, "RPBE": 0.0}, "highest_filled_and_lowest_empty_level_from_the_upper_vacuum_eV": {"r²SCAN+rVV10": [-5.47, -4.96], "HSE06+rVV10": [-5.76, -4.85]}, "energy_of_bending_the_sheet_alone_eV": 0.43}, "path": {"about": "From above to below, in r²SCAN+rVV10, without the finer mesh. Energies count from the landing from above, and the images' include the smearing's entropy.", "steps": [{"minimum_eV": 0.0, "height_A": 0.21, "nearest_neighbours_A": {"S": [2.21, 2.21, 2.22, 2.22, 2.44], "W": [2.77, 2.77]}}, {"hop": "climbed", "top_eV": 0.09, "images_height_A": [0.21, 0.12, -0.0, -0.12, -0.21], "images_eV": [0.0, 0.05, 0.09, 0.05, 0.0], "images_cell_moment_muB": [0.0, 0.0, 0.0, 0.0, 0.0]}, {"minimum_eV": 0.0, "height_A": -0.21, "nearest_neighbours_A": {"S": [2.21, 2.21, 2.22, 2.22, 2.44], "W": [2.77, 2.77]}}], "crosses_this_far_from_the_axis_A": 0.6}, "structures": {"about": "Cartesian positions in Å, from r²SCAN+rVV10, of the guest and of 24 of the sheet's atoms about its way.", "cell": [[14.265, 8.236, 0.0], [-14.265, 8.236, 0.0], [0.0, 0.0, 17.0]], "empty": ["W 3.18 -0.07 0.00", "S 4.80 -0.94 1.56", "S 4.80 -0.94 -1.56", "S -3.12 1.80 1.54", "S -3.12 1.80 -1.54", "S 1.66 -0.96 1.56", "S 1.66 -0.96 -1.56", "W -1.53 2.79 0.00", "S 0.00 1.92 1.56", "S 0.00 1.91 -1.56", "S -1.59 4.62 -1.56", "W 1.53 2.79 0.00", "S 3.12 1.80 1.54", "S 3.12 1.80 -1.54", "S 1.59 4.62 1.56", "S 1.59 4.62 -1.56", "W -1.65 -2.72 0.00", "S 0.00 -3.61 1.54", "S 0.00 -3.61 -1.54", "W 1.65 -2.72 0.00", "S 3.21 -3.69 -1.56", "W -3.18 -0.07 0.00", "S -1.66 -0.96 1.56", "S -1.66 -0.96 -1.56"], "landing_from_above": ["Ni 0.48 0.28 0.24", "W 3.23 -0.03 0.09", "S 4.82 -0.94 1.62", "S 4.75 -0.91 -1.53", "S -3.18 1.78 1.51", "S -3.16 1.86 -1.61", "S 1.66 -0.95 1.65", "S 1.50 -0.87 -1.36", "W -1.62 2.79 0.03", "S 0.01 1.92 1.65", "S 0.00 1.74 -1.36", "S -1.57 4.59 -1.55", "W 1.58 2.81 0.09", "S 3.19 1.84 1.63", "S 3.15 1.82 -1.47", "S 1.60 4.64 1.62", "S 1.59 4.57 -1.53", "W -1.61 -2.75 -0.14", "S -0.05 -3.64 1.51", "S 0.03 -3.67 -1.61", "W 1.60 -2.80 0.03", "S 3.19 -3.65 -1.55", "W -3.19 -0.02 -0.14", "S -1.44 -0.83 1.28", "S -1.74 -1.01 -1.77"], "top_of_the_path": ["Ni 0.52 0.30 0.00", "W 3.24 -0.04 0.00", "S 4.79 -0.93 1.58", "S 4.79 -0.93 -1.58", "S -3.17 1.82 1.56", "S -3.17 1.82 -1.56", "S 1.59 -0.90 1.51", "S 1.59 -0.90 -1.51", "W -1.62 2.78 0.00", "S 0.02 1.83 1.51", "S 0.02 1.83 -1.51", "S -1.58 4.59 -1.57", "W 1.58 2.82 0.00", "S 3.17 1.83 1.55", "S 3.17 1.83 -1.55", "S 1.59 4.61 1.58", "S 1.59 4.61 -1.58", "W -1.62 -2.75 0.00", "S -0.01 -3.65 1.56", "S -0.01 -3.65 -1.56", "W 1.60 -2.79 0.00", "S 3.19 -3.66 -1.57", "W -3.19 -0.03 0.00", "S -1.62 -0.93 1.55", "S -1.62 -0.93 -1.55"]}, "run_times": ["relaxation with r²SCAN+rVV10 in our DFT code (3 atoms): 5 s on 8 vCPUs (AMD EPYC).", "starting structures, relaxed by the learned potential PET-MAD-S 1.6 (80 atoms): 46 s on 4 vCPUs (AMD EPYC).", "r²SCAN+rVV10 relaxations in our DFT code, with searches for lower electronic states, 26 runs (80 to 81 atoms): 65 to 919 s each on 16 vCPUs (AMD EPYC, Intel Xeon).", "a search for resting places and paths, by the learned potential PET-MAD-S 1.6 (81 atoms): 176 s on 8 vCPUs (AMD EPYC).", "r²SCAN+rVV10 climbing elastic band in our DFT code, with a search for lower electronic states at its top (81 atoms): 494 s on 16 vCPUs (AMD EPYC).", "single points in our DFT code, with searches for lower electronic states, by r²SCAN+rVV10, rev-vdW-DF2, RPBE, 4 runs (1 to 81 atoms): 107 to 1,353 s each on 16 vCPUs (AMD EPYC).", "HSE06+rVV10 single point in our DFT code, started from r²SCAN+rVV10's, with searches for lower electronic states, 4 runs (1 to 81 atoms): 30 to 65 s each on one H200.", "single points in our DFT code, with searches for lower electronic states, by r²SCAN+rVV10 (80 atoms): 501 s on 16 vCPUs (AMD EPYC).", "r²SCAN+rVV10 relaxation of the solid metal in our DFT code (1 atoms): 8 s on 8 vCPUs (AMD EPYC)."]}